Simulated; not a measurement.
{"formula": "AcAu2In2", "space_group": "I4/mmm", "property": "plasma frequency and Fermi velocity", "method": {"name": "r²SCAN", "program": "The DFT code and BoltzTraP2 26.3.1", "known_error": "In our tests on 28 metals, its plasma frequencies missed the measured ones by 13% in the median and were mostly too high, most of all in the magnets Fe and FeSn, at 1.7 and 2.6 times the measured."}, "notes": ["BoltzTraP2 interpolated the bands from 161 irreducible k-points. The sums over the Fermi surface are at 300 K, without spin–orbit coupling. The plasma frequency is Drude's, unscreened. All electrons are taken to have one mean free path λ, which isn't calculated. Correlations that make electrons heavier are left out."], "structure": {"cell": {"a": 4.465, "c": 12.537}, "sites": [["Ac", "2a", 0, 0, 0], ["Au", "4e", 0, 0, 0.3901], ["In", "4d", 0, 0.5, 0.25]], "relaxed_in": "r²SCAN", "starting_structure": "a calculated one from the Alexandria database"}, "values": {"plasma_frequency_eV": 5.29, "rms_fermi_velocity_1e5_m_per_s": 7.71, "resistivity_times_mean_free_path_1e-16_ohm_m2": 14.2, "lowest_plasma_frequency_eV": 4.37, "highest_plasma_frequency_eV": 5.7, "resistivity_times_mean_free_path_along_best_axis_1e-16_ohm_m2": 12.2, "resistivity_times_mean_free_path_along_worst_axis_1e-16_ohm_m2": 21.5}, "ground_state": {"method": "r²SCAN", "program": "dft", "energy_above_hull_meV_per_atom": 0, "magnetic_order": "none"}, "notes_on_the_results": {"notes": ["The plasma frequency is 5.70 eV in the ab plane and 4.37 along c, with a root mean square of 5.29. On their own k-mesh, these sums have 0.45 states per eV and atom at the Fermi level.", "The resistivity times λ is 12.2 × 10⁻¹⁶ Ω m² in the ab plane and 21.5 along c, with a harmonic mean of 14.2."]}, "run_times": {"this_property": ["r²SCAN single point with band energies, 3 runs (5 atoms, 400 k-points): from 37 s (bands at 65 k-points) to 53 s (bands at 161 k-points) on 4 vCPUs (Intel Xeon), summing to 2.2 min.", "BoltzTraP2, band interpolation and Boltzmann transport, 2 runs (5 atoms, 5 bands): 12 s (65 irreducible k-points) and 13 s (161 irreducible k-points) on 4 vCPUs (Intel Xeon).", "Together these used 11 vCPU-minutes."]}}